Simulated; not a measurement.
{"formula": "Cu2AgAl", "space_group": "Pmmn", "property": "plasma frequency and Fermi velocity", "method": {"name": "r²SCAN", "program": "The DFT code and BoltzTraP2 26.3.1", "known_error": "In our tests on 28 metals, its plasma frequencies missed the measured ones by 13% in the median and were mostly too high, most of all in the magnets Fe and FeSn, at 1.7 and 2.6 times the measured."}, "notes": ["BoltzTraP2 interpolated the bands from 784 irreducible k-points. The sums over the Fermi surface are at 300 K, without spin–orbit coupling. The plasma frequency is Drude's, unscreened. All electrons are taken to have one mean free path λ, which isn't calculated. Correlations that make electrons heavier are left out."], "structure": {"origin_choice": 2, "cell": {"a": 4.307, "b": 5.375, "c": 4.7}, "sites": [["Cu", "4e", 0.25, 0.0035, 0.1561], ["Ag", "2a", 0.25, 0.25, 0.6544], ["Al", "2b", 0.25, 0.75, 0.6912]], "relaxed_in": "r²SCAN", "starting_structure": "a calculated one from the Open Quantum Materials Database"}, "values": {"plasma_frequency_eV": 7.72, "rms_fermi_velocity_1e5_m_per_s": 9.9, "resistivity_times_mean_free_path_1e-16_ohm_m2": 8.62, "lowest_plasma_frequency_eV": 7.18, "highest_plasma_frequency_eV": 8.65, "resistivity_times_mean_free_path_along_best_axis_1e-16_ohm_m2": 7.42, "resistivity_times_mean_free_path_along_worst_axis_1e-16_ohm_m2": 9.4}, "ground_state": {"method": "r²SCAN", "program": "dft", "energy_above_hull_meV_per_atom": 96, "magnetic_order": "none"}, "notes_on_the_results": {"notes": ["The plasma frequency is 8.65 eV along a, 7.24 along b and 7.18 along c, with a root mean square of 7.72. On their own k-mesh, these sums have 0.32 states per eV and atom at the Fermi level.", "The resistivity times λ is 7.42 × 10⁻¹⁶ Ω m² along a, 9.36 along c and 9.40 along b, with a harmonic mean of 8.62."]}, "run_times": {"this_property": ["r²SCAN single point with band energies (8 atoms, 420 k-points, bands at 128 k-points): 22 s on 4 vCPUs (Intel Xeon).", "r²SCAN single point with band energies, 4 runs (8 atoms, 420 k-points): from 6 s (bands at 320 k-points) to 18 s (bands at 322 k-points) on 16 vCPUs, summing to 42 s.", "BoltzTraP2, band interpolation and Boltzmann transport, 3 runs (8 atoms): from 8 s (5 bands, 128 irreducible k-points) to 11 s (6 bands, 784 irreducible k-points) on 4 vCPUs (AMD EPYC), summing to 27 s.", "Together these used 14 vCPU-minutes."]}}